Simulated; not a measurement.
{"formula": "MoSi2O6", "space_group": "C2/c", "property": "surface energy and band edges", "of": {"face": "(1 1 -1)", "termination": "O, with Si at 0.37 Å beneath it as cut"}, "method": {"name": "r²SCAN+U (U = 2.7 eV on Mo) on a slab, with HSE06 for the band edges that are marked so", "program": "dft", "known_error": "Magnets with a gap are untested, and on ten faces of other crystals ionisation energies were on average 0.8 eV too low in r²SCAN and 0.4 eV off in HSE06, and up to 1.7 and 1.1 too low. No slab in those tests had a U."}, "notes": ["The cut parts groups that share a corner in the crystal, and leaves the bridging O on only one of them. Such a face may bond again in a way that wasn't found, and lie much lower.", "The slab was started in the crystal's magnetic order, and no other was tried at the face.", "The band edges are the crystal's own, and leave out the face's states in the gap.", "The moments are sizes, for each element's outermost atoms, however deep those lie. Each is within a sphere whose radius is about 0.4 of its atom's shortest bond, so a change in that bond at the face changes the value by that alone.", "The cut breaks 4.1 Mo–O (2.18 Å) and 4.1 Si–O (1.61 Å) bonds per nm², for the two new faces together.", "The slab is bare and stoichiometric. A learned potential (PET-OMat) chose its cut and starting positions, from which r²SCAN+U relaxed it, with its middle held. A reconstruction may have been missed.", "The remaining notes are on the crystal's structure and ground state.", "The gap in r²SCAN+U may be too narrow, but a U on Mo or W can also open a gap in a crystal that is really a metal.", "r²SCAN+U can choose the wrong magnetic order, or give one to a crystal that really has none."], "caution": "Some of these results are doubtful; see the notes after them.", "structure": {"cell": {"a": 9.721, "b": 9.066, "c": 5.367, "beta": 110.74}, "sites": [["Mo", "4e", 0, 0.107, 0.25], ["Si", "8f", 0.1939, 0.4188, 0.2473], ["O", "8f", 0.1233, 0.0643, 0.6337], ["O", "8f", 0.1399, 0.2508, 0.2092], ["O", "8f", 0.1386, 0.498, 0.4642]], "relaxed_in": "r²SCAN+U (U = 2.7 eV on Mo)", "starting_structure": "a calculated one from the Alexandria database", "slab": {"atoms": 90, "thickness_A": 22.7, "surface_cell": {"a": 6.65, "b": 7.38, "gamma": 97.2}}}, "values": {"surface_energy_J_per_m2": 0.95, "ionisation_energy_eV": 7.47, "electron_affinity_eV": 6.02, "ionisation_energy_hse06_eV": 7.54, "electron_affinity_hse06_eV": 5.72, "gap_at_face_eV": 1.22, "filled_surface_states_above_valence_top_eV": 0.22, "tensile_surface_stress_averaged_over_directions_N_per_m": -0.5, "outer_atoms_move_out_from_slab_middle_A": {"O": -0.18}, "moment_within_spheres_of_topmost_atoms_μB": {"Mo": 1.04}, "their_moment_within_spheres_in_the_crystal_μB": {"Mo": 1.09}}, "ground_state": {"method": "r²SCAN+U", "program": "dft", "energy_above_hull_meV_per_atom": 85, "magnetic_order": "ferromagnetic", "kind_of_order_is_decided_in_this_method": false}, "notes_on_the_results": {"notes": ["Relaxing forms new Si–O bonds of 1.73 Å in place of severed ones.", "It moves Si atoms by up to 1.2 Å, so the values are of a face that has rearranged, and may no longer end as it was cut.", "In HSE06 the crystal and the slab may have their open shells in different states, so its band edges are less sure.", "In the slab's middle, the orbitals that have a U started from the crystal's own filling. Near its faces they went on from a thinner slab's, which had started from that too. The free atoms were slightly shaken. Some or all of the outer Mo ions ended in another filling than the crystal's. The outer ions' other fillings weren't searched, and one may lie lower.", "The remaining notes are on the crystal's structure and ground state.", "Started from a learned potential's guess instead, DFT relaxes the crystal into another form, with space group C2/c and 11.98 Å³ per atom, which is 5 meV per atom lower.", "Another structure of this formula, one from the Materials Project in space group C2/c too but with its atoms arranged differently, lies 5 meV per atom below the crystal.", "A U works against bonds between atoms of Mo or W, and favours moments in their place. In this crystal, atoms of Mo or W have moments, and their polyhedra share edges or faces. Not all such neighbours really bond. But if these do, their moments, their couplings and the gap may be false, and a form with shorter bonds may be more stable. An oxide may also seem much more stable than it is: of 36 with such moments, the U lowered the energy above the hull in 28, and by over 100 meV per atom in 11."]}, "run_times": {"this_property": ["The learned potential PET-OMat, first guess at the structure, which DFT may not use (18 atoms): 10 s on 4 vCPUs (Intel Xeon).", "The learned potential PET-OMat, screening and relaxations of candidate slabs, 4 runs: from 82 s (at most 96 atoms, 1 face) to 13 min (at most 96 atoms, 14 faces) on 16 vCPUs, summing to 23 min.", "r²SCAN+U single point, 12 runs (spin-polarised): from 9 s (18 atoms, 72 k-points) to 2.5 min (90 atoms, 12 k-points, cell with vacuum) on 16 vCPUs (AMD EPYC), summing to 10 min.", "r²SCAN+U single point (18 atoms, 4×4×4 k-mesh, spin-polarised): 21 s on 4 vCPUs (AMD EPYC).", "r²SCAN+U relaxation in a fixed cell, 9 runs (spin-polarised): from 24 s (18 atoms, 4×4×4 k-mesh, 6 steps) to 3.8 min (90 atoms, 9 k-points, cell with vacuum, 8 steps) on 16 vCPUs (AMD EPYC), summing to 12 min.", "r²SCAN+U single point with band energies, 3 runs (spin-polarised, cell with vacuum): from 1.7 min (54 atoms, 16 k-points, bands at 29 k-points) to 4.1 min (90 atoms, 12 k-points, bands at 20 k-points) on 16 vCPUs (AMD EPYC), summing to 9.5 min.", "r²SCAN+U single point with band energies (18 atoms, 36 k-points, bands at 1 k-point, spin-polarised): 15 s on 4 vCPUs (AMD EPYC).", "HSE06 single point with band energies, 2 runs (18 atoms, 36 k-points, bands at 3 k-points, spin-polarised): 26 to 34 s each on 16 vCPUs (AMD EPYC).", "PBEsol+U single point, 2 runs (18 atoms, 12 k-points, spin-polarised): 5 to 8 s each on 4 vCPUs (AMD EPYC).", "PBEsol+U search for the lowest filling of the orbitals (18 atoms, 12 k-points, spin-polarised, light settings): 31 s on 4 vCPUs (AMD EPYC).", "HSE06 single point, 3 runs (spin-polarised, cell with vacuum): from 14 min (36 atoms, 6 k-points) to 58 min (54 atoms, 6 k-points) on 16 vCPUs (AMD EPYC), summing to 1.7 h.", "Together these used 43 vCPU-hours.", "These runs were for 3 cuts of its faces together."]}}